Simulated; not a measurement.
{"film": "amorphous InGaZnO₄", "defect": "two H in an oxygen vacancy", "method": "Plane-wave PAW DFT in VASP 6.6.1, with the potentials In_d, Ga_d_GW, Zn, O and H, at 450 eV, in a periodic amorphous cell of about 72 metal atoms, made self-consistent at the one k-point (¼, ¼, ¼). Each run begins with a rough one in PBEsol, which in a charged cell gives a BRMIX warning, as it starts from neutral atoms. Every run is a single point at a structure that r²SCAN relaxed in our DFT code, in a cell that a learned potential had quenched. A defect's structure is a minimum from a search about one site. It needn't be the lowest there, nor its charge the stable one. The cell has one defect for about 100 O, and a uniform background cancels any charge. Its O are matched to the perfect film's by the least movement, which also names any vacant site, and a distance from the defect is from the nearest of that site and its H. r²SCAN and LAK are meta-GGAs, and HSE06 is a screened hybrid. A hyperfine coupling, as ESR or ENDOR sees it, is between the cell's one unpaired electron and a nucleus, with the atoms at rest, scalar relativity and no spin–orbit coupling. It has an isotropic (Fermi contact) part and a dipolar one, and its principal values include both. The core's polarisation is included for O, and left out for the metals. The nuclear g-factors are 5.586 for ¹H, −0.758 for ¹⁷O, 1.231 for ¹¹⁵In, 1.344 for ⁶⁹Ga and 0.350 for ⁶⁷Zn, from PySCF's table. An atom's spin is that within its own sphere, so the atoms' spins add up to less than one, and H's small sphere holds only about 37% of a neutral H atom's. The spread is the share of the atoms over which the spin lies, by the participation ratio of their spins' sizes. The pattern's standard deviation is that in field of all the ESR lines together, resolved splittings included, from the couplings of all the cell's In, Ga and H, taken as those isotopes, over all directions, at a g of 2 and in a much greater field. It isn't one line's width, and where one nucleus gives most of it, ESR may see separate lines. In, Ga and Zn count as bonded to O within 2.65, 2.35 and 2.5 Å, and to H within 2.45, 2.2 and 2.25, and H to O within 1.3.", "film's_making": "The film is modelled by 8 cubic, periodic and stoichiometric cells of 168 atoms, with no surface and no hydrogen of their own. A learned potential cooled each from a melt, at 10 K/ps from 1,900 to 700 K, at no pressure. r²SCAN relaxed the cells to zero pressure, though a cube keeps a shear stress of about 1 GPa, and aged them: it put a vacancy (neutral, and +2) or a proton at each O, or a hydride beside each metal atom, relaxed, undid that and relaxed again, and kept any form that was over 0.04 eV lower with no O–O or metal–metal bond. A wider search can still find lower ones. A sputtered or ALD film isn't made so, and its structure may differ.", "known_errors": "Such a form is almost never the stable one, and many sites have none. Of about 2,100, 99% lay over the mean of the two neighbouring charges in HSE06, and a neutral H atom by 1.7 to 3.2 eV. In eight small radicals in r²SCAN, each element's largest principal values were on average within 3% of those of PySCF with all electrons. In another, whose spin lies in a p orbital of O, r²SCAN's isotropic part there was 50% too large, and HSE06's 4%. At a Zn with spin in its d shell, the core's term that is left out can exceed the isotropic coupling. In six defects' cells in r²SCAN, four k-points moved the largest isotropic coupling by at most 3%, though in three the gap closed, so a larger cell, which wasn't tried, might not hold the electron so. LAK's and HSE06's values are at r²SCAN's structure, and would differ at their own. No second code has repeated a film.", "lab_check": "Against the largest principal values at ten nuclei, of interstitial Zn in ZnSe, H in CaF₂, muonium in MgO and the radicals ZnH, GaO and InO, HSE06's median miss was 5%, with eight within 30%, which passes our bars of 15% and three quarters. r²SCAN's was 5%, and LAK's 6%. But the only Ga and In among them, in GaO and InO, were 46 and 68% too small in HSE06, 30 and 44% in r²SCAN, and 10 and 12% in LAK. We found no measured coupling of a vacancy, or in a film.", "series": "Hyperfine couplings: pairs of H in oxygen vacancies in amorphous InGaZnO₄", "cell": {"name": "cell 1, site 81", "atoms_with_no_defect": "In24 Ga24 Zn24 O96", "side_Å": 12.93, "film's_density_g/cm³": 5.84}, "charge": "+1", "hydrogen_is": "one H on metal and a hydroxyl", "metals_about_the_vacant_site_in_the_perfect_film": "InGa2", "atoms_within_4_Å_of_the_defect_or_described_below,_by_their_numbers_in_this_cell,_xyz_in_Å": "the vacant site: 0.38 0.13 -0.28; H 167: 0.00 0.00 0.00; H 168: 2.17 -1.92 0.18; O 155: 1.75 -2.80 0.27; Ga 43: -0.88 -0.73 1.07; O 135: 0.94 1.25 -1.89; O 141: 4.23 -1.46 0.37; Ga 44: -0.35 2.09 -0.81; In 0: 2.61 0.11 -0.65; In 19: 3.73 -3.82 0.10; Zn 70: 1.19 -2.86 2.25; Zn 61: 0.20 -2.69 -1.12; O 102: -0.97 2.08 0.95; O 100: -1.17 -2.39 0.26; Ga 28: 3.96 -1.19 2.22; O 85: 0.18 -1.16 2.58; O 154: 2.83 0.43 1.63; O 164: 3.72 -3.17 2.36; Zn 67: 0.02 0.28 -3.24; O 116: -0.38 -1.63 -2.64; O 74: -2.65 -0.53 1.58; O 80: -3.00 -0.44 -1.06; O 140: 1.97 -3.02 -2.83; Zn 51: 1.50 0.22 3.05; O 150: 4.77 -3.13 -1.72; O 129: 3.47 -0.48 -2.68; Ga 41: 3.69 -2.29 -2.97; O 147: -1.93 2.39 -1.74; O 99: 0.65 3.64 -0.70; O 157: 3.47 2.00 -0.63; O 91: 0.06 -4.40 1.85; O 163: 2.81 -5.37 -1.10; O 109: 0.13 -4.66 -1.47; Ga 26: -3.41 1.32 -1.42; O 153: 3.04 -0.87 3.93; Ga 31: 1.76 -4.85 -2.50; In 7: 3.16 0.68 -4.53; In 16: 3.74 2.52 1.47; In 6: 6.14 -1.86 -0.44", "about_this_form": ["In r²SCAN this form's highest filled level lies over the conduction edge or within 0.3 eV of it, so in a larger cell the band may take its electrons."], "electrons": "one more than O²⁻, OH⁻, H⁻ and H₂ need", "energy_over_the_mean_of_the_two_neighbouring_charges'_forms_in_HSE06_in_dft,_which_is_positive_if_this_form_is_never_the_stable_one_eV": 0.5, "spin's_spread": {"r²SCAN": 0.044, "LAK": 0.037, "HSE06": 0.03}, "atom_with_the_most_spin_in_its_sphere": {"r²SCAN": "In 0", "LAK": "In 0", "HSE06": "In 0"}, "nuclei,_which_are_any_H_and_the_atoms_with_the_most_spin_or_contact_density": [{"nucleus": "¹H of atom 167", "neighbours_(and_how_many_O_each_metal_has)": "Ga at 1.56 Å (3 O); nearest O at 2.45 and 2.49 Å", "spin_in_s,_p_and_d": {"r²SCAN": "0.008 0.001 0.000", "LAK": "0.007 0.001 0.000", "HSE06": "0.006 0.001 0.000"}, "isotropic_coupling_MHz": {"r²SCAN": 32.8, "LAK": 29.4, "HSE06": 24.8}, "principal_values_MHz": {"r²SCAN": [28.9, 29.9, 39.5], "LAK": [25.0, 26.2, 37.0], "HSE06": [20.2, 21.2, 33.1]}}, {"nucleus": "¹H of atom 168", "neighbours_(and_how_many_O_each_metal_has)": "nearest O at 0.974 and 2.12 Å; its O has Zn at 2.06 Å (4 O), Zn at 2.08 Å (5 O), In at 2.23 Å (7 O)", "spin_in_s,_p_and_d": {"r²SCAN": "-0.002 0.008 0.000", "LAK": "-0.003 0.011 0.000", "HSE06": "-0.002 0.009 0.000"}, "isotropic_coupling_MHz": {"r²SCAN": -8.7, "LAK": -13.7, "HSE06": -12.5}, "principal_values_MHz": {"r²SCAN": [15.7, -19.5, -22.3], "LAK": [16.3, -27.1, -30.4], "HSE06": [13.8, -24.2, -27.3]}}, {"nucleus": "¹¹⁵In of atom 0", "neighbours": "O at 2.08, 2.28, 2.31, 2.38 and 2.47 Å; nearest metal Zn at 2.92 Å", "from_the_defect_Å": 2.24, "in_the_perfect_film": "O at 2.15, 2.20, 2.20, 2.22, 2.28 and 2.28 Å; nearest metal Zn at 3.05 Å", "moved_from_there_Å": 0.44, "spin_in_s,_p_and_d": {"r²SCAN": "0.181 0.058 -0.001", "LAK": "0.204 0.068 -0.005", "HSE06": "0.230 0.061 0.002"}, "isotropic_coupling_MHz": {"r²SCAN": 5810, "LAK": 6298, "HSE06": 6691}, "principal_values_MHz": {"r²SCAN": [5753, 5754, 5921], "LAK": [6228, 6230, 6435], "HSE06": [6625, 6628, 6820]}}, {"nucleus": "¹⁷O of atom 154", "neighbours_(and_how_many_O_each_metal_has)": "Zn at 1.96 Å (4 O), Ga at 2.07 Å (5 O), In at 2.28 Å (6 O), In at 2.31 Å (5 O)", "from_the_defect_Å": 2.84, "in_the_perfect_film": "Zn at 1.94 Å (4 O), Ga at 2.00 Å (5 O), In at 2.22 Å (6 O), In at 2.24 Å (6 O)", "moved_from_there_Å": 0.16, "spin_in_s,_p_and_d": {"r²SCAN": "0.007 0.036 0.000", "LAK": "0.007 0.042 0.000", "HSE06": "0.008 0.040 0.000"}, "isotropic_coupling_MHz": {"r²SCAN": -65.7, "LAK": -67.4, "HSE06": -73.1}, "principal_values_MHz": {"r²SCAN": [-58.5, -58.6, -80.0], "LAK": [-59.8, -59.9, -82.5], "HSE06": [-64.8, -64.9, -89.7]}}, {"nucleus": "¹⁷O of atom 129", "neighbours_(and_how_many_O_each_metal_has)": "Ga at 1.85 Å (4 O), In at 2.21 Å (5 O), In at 2.28 Å (5 O), Zn at 2.40 Å (5 O)", "from_the_defect_Å": 3.46, "in_the_perfect_film": "Ga at 1.84 Å (4 O), In at 2.28 Å (6 O), In at 2.29 Å (5 O), Zn at 2.31 Å (5 O)", "moved_from_there_Å": 0.26, "spin_in_s,_p_and_d": {"r²SCAN": "0.008 0.027 0.000", "LAK": "0.008 0.032 0.000", "HSE06": "0.009 0.028 0.000"}, "isotropic_coupling_MHz": {"r²SCAN": -75.7, "LAK": -74.5, "HSE06": -84.8}, "principal_values_MHz": {"r²SCAN": [-70.3, -70.6, -86.2], "LAK": [-68.6, -68.9, -85.9], "HSE06": [-78.6, -78.9, -96.9]}}, {"nucleus": "⁶⁹Ga of atom 43", "neighbours": "O at 1.86, 1.88 and 1.89 Å; H at 1.56 Å; nearest metal Ga at 3.05 Å", "from_the_defect_Å": 1.56, "in_the_perfect_film": "O at 1.89, 1.89, 1.93, 2.06 and 2.07 Å; nearest metal Zn at 2.92 Å", "moved_from_there_Å": 0.42, "spin_in_s,_p_and_d": {"r²SCAN": "0.008 0.010 0.001", "LAK": "0.009 0.011 0.001", "HSE06": "0.009 0.011 0.001"}, "isotropic_coupling_MHz": {"r²SCAN": 149, "LAK": 170, "HSE06": 168}, "principal_values_MHz": {"r²SCAN": [142, 142, 162], "LAK": [163, 163, 185], "HSE06": [161, 161, 181]}}, {"nucleus": "¹¹⁵In of atom 7", "neighbours": "O at 2.06, 2.10, 2.18, 2.21 and 2.24 Å; nearest metal Ga at 3.13 Å", "from_the_defect_Å": 5.1, "in_the_perfect_film": "O at 2.04, 2.11, 2.16, 2.22 and 2.29 Å; nearest metal In at 3.13 Å", "moved_from_there_Å": 0.14, "spin_in_s,_p_and_d": {"r²SCAN": "0.010 0.003 0.000", "LAK": "0.009 0.003 0.000", "HSE06": "0.010 0.003 0.001"}, "isotropic_coupling_MHz": {"r²SCAN": 311, "LAK": 243, "HSE06": 279}, "principal_values_MHz": {"r²SCAN": [307, 308, 317], "LAK": [240, 240, 249], "HSE06": [275, 275, 286]}}, {"nucleus": "¹¹⁵In of atom 6", "neighbours": "O at 2.11, 2.12, 2.12, 2.20, 2.26 and 2.34 Å; nearest metal In at 3.16 Å", "from_the_defect_Å": 4.02, "in_the_perfect_film": "O at 2.07, 2.10, 2.12, 2.17, 2.27 and 2.33 Å; nearest metal Ga at 3.11 Å", "moved_from_there_Å": 0.04, "spin_in_s,_p_and_d": {"r²SCAN": "0.005 0.001 0.000", "LAK": "0.005 0.001 0.000", "HSE06": "0.005 0.001 0.000"}, "isotropic_coupling_MHz": {"r²SCAN": 162, "LAK": 133, "HSE06": 144}, "principal_values_MHz": {"r²SCAN": [160, 160, 165], "LAK": [131, 132, 137], "HSE06": [142, 142, 148]}}, {"nucleus": "¹¹⁵In of atom 16", "neighbours": "O at 2.15, 2.18, 2.19, 2.28, 2.29 and 2.34 Å; nearest metal Ga at 3.28 Å", "from_the_defect_Å": 4.48, "in_the_perfect_film": "O at 2.17, 2.17, 2.19, 2.24, 2.31 and 2.36 Å; nearest metal Ga at 3.17 Å", "moved_from_there_Å": 0.09, "spin_in_s,_p_and_d": {"r²SCAN": "0.005 0.000 0.000", "LAK": "0.005 0.000 0.000", "HSE06": "0.005 0.000 0.000"}, "isotropic_coupling_MHz": {"r²SCAN": 167, "LAK": 125, "HSE06": 143}, "principal_values_MHz": {"r²SCAN": [166, 166, 168], "LAK": [124, 124, 126], "HSE06": [143, 143, 145]}}], "ESR_pattern's_standard_deviation_mT": {"whole": {"r²SCAN": 598.2, "LAK": 647.4, "HSE06": 687.9}, "without_the_nucleus_that_adds_most": {"r²SCAN": 49.5, "LAK": 38.1, "HSE06": 41.3}}, "run_times": ["r²SCAN single point with spin, and hyperfine couplings, in VASP (169 atoms): 2,744 s on 16 vCPUs (AMD EPYC).", "LAK single point with spin, and hyperfine couplings, in VASP (169 atoms): 2,342 s on 16 vCPUs (Intel Xeon).", "HSE06 single point with spin, and hyperfine couplings, in VASP (169 atoms): 4,102 s on 32 vCPUs (AMD EPYC)."]}